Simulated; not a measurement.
{"formula": "Sc4MnRu5", "space_group": "P4/mmm", "property": "Bader charges", "method": {"name": "r²SCAN, with Bader's analysis of the density", "program": "our DFT code", "known_error": "In our tests on over 100 crystals, our DFT code's and VASP's mean charges of an element differed by 0.01 e in the median, and by about 0.3 e at most, in perchlorates, where our DFT code's match a calculation with all the electrons."}, "notes": ["Sites are numbered by element in the order of the structure's list, and are given only where an element's atoms differ by 0.05 e or more.", "A Bader charge is not an oxidation state: in a salt it's usually smaller, and in an alloy it also counts how the atoms share the space.", "Our own script averages the atoms' charges, and gives any maximum of the density on a bond between two like atoms of a non-metal or metalloid to those atoms.", "Electrons between the atoms, as in an electride, count as an atom's unless the density has a maximum there.", "The remaining notes are on the crystal's structure and ground state.", "r²SCAN can give a metal moments that are too large, or that the real one lacks, and can choose the wrong order."], "structure": {"cell": {"a": 3.156, "c": 15.758}, "sites": [["Sc", "2g", 0, 0, 0.1951], ["Sc", "2g", 0, 0, 0.3982], ["Mn", "1a", 0, 0, 0], ["Ru", "1d", 0.5, 0.5, 0.5], ["Ru", "2h", 0.5, 0.5, 0.0881], ["Ru", "2h", 0.5, 0.5, 0.2948]], "relaxed_in": "r²SCAN", "starting_structure": "a calculated one from the Alexandria database"}, "values": {"mean_charges_e": {"Sc": 1.48, "Mn": 0.65, "Ru": -1.31}, "charges_of_unlike_sites_e": {"Ru1": -1.49, "Ru2": -1.05, "Ru3": -1.49}, "mean_basin_volumes_Å3": {"Sc": 9.9, "Mn": 11.0, "Ru": 21.3}}, "ground_state": {"method": "r²SCAN", "program": "our DFT code", "energy_above_hull_meV_per_atom": 22, "magnetic_order": "antiferromagnetic"}, "run_times": {"this_property": ["Our DFT code, r²SCAN single point with Bader charges (20 atoms, 312 k-points, spin-polarised): 48 s on 16 vCPUs (AMD EPYC)."]}}